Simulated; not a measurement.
{"property": "how strain changes a hop's barrier", "host": "4H-SiC", "formula": "SiC", "defect": "As on a site of Si paired with a vacancy of Si", "symbol": "As_Si–v_Si", "method": "Plane-wave PAW DFT, in a supercell of 160 sites with one k-point away from Γ, Gaussian smearing of 0.01 eV and no symmetry, at 0 K and without vibrations, dispersion or spin–orbit coupling. The starts are the lowest form and the highest saddle of the lowest path for long-range travel that a search with elastic bands had found in r²SCAN, without strain and with an older build. That path keeps the vacancy within 4.4 Å of the guest. r²SCAN relaxed the atoms to 0.005 eV/Å without strain, and to 0.01 at each strain of the series. The saddle, to twice those forces, came from a minimum-mode search that tested its curvature and order once but not its ends, and was mostly followed by relaxations across that mode and our own Newton steps along it. HSE06 and PBEsol each moved the atoms again, without strain. Each method has its own lattice and elastic constants, and its cutoff's middle is 450 eV in r²SCAN, 390 eV in HSE06 and 390 eV in PBEsol. Each relaxed cell was searched for lower electronic states. A strained one starts from the unstrained structure and magnetic order, so another form may come lower under strain. Dipoles come from the stress less the perfect supercell's, averaged over the defect's own symmetry. Charged formation energies have Kumagai and Oba's correction, with r²SCAN's static permittivity and its slope in the strain. Their dipoles take the band edge's own slope, in place of the program's estimated offset. A barrier is a plain difference of energies.", "known_error": "This kind missed its check against measurements. The main methods missed five measured migration volumes, all small, by 93% of their mean size on average. Only one was in a host with a gap, germanium, where r²SCAN has the right sign but over twice the size. No saddle's anisotropy was checked. A migration volume can depend on the supercell's size, mostly in oxides and Ge. In r²SCAN a larger supercell changed 13 of 77 migration volumes by over 10% and 0.5 Å³, with a median of 19% among those. Ten of them were among the 32 in oxides, and two among the five in Ge.", "definitions": "Strain and stress are positive in tension. The conventional cell's a lies along x and its b in the plane of x and y, and tensors are listed as xx, yy, zz, yz, xz and xy. The elastic dipole is minus the formation energy's slope in the strain, with the atoms' chemical potentials fixed. The relaxation volume is that energy's slope in the pressure, where 1 Å³ is 6.24 meV/GPa. It's the crystal's change of volume at a fixed number of sites. An atom's listed neighbours are only its nearest, and may leave out bonds that are over about a tenth longer. So these volumes and the series leave out the new site that a vacancy's atom may take elsewhere, which its formation volume and enthalpy would include. A charged defect's values depend on where its electrons go, and have the Fermi level tied to the valence band's top unless they name the conduction band. Where a strain splits either edge, dipoles and slopes take its mean. The barrier is the saddle's energy over the lowest form's, which needn't lie beside it, and leaves out the defect's formation. The migration dipole is the saddle's less the mean over the lowest form's orientations, and a positive migration volume means that pressure raises the barrier. Under biaxial strain the crystal is a film on the named plane with a free face, and under uniaxial stress a bar along the named direction with free sides, both by linear elasticity. Planes or directions that are alike in r²SCAN are listed apart where another method tells them apart. They may be alike only by chance. Otherwise that method's state has less symmetry, or a slight distortion was averaged away in r²SCAN, and then which of them is singled out is arbitrary. Slopes are for the printed orientation under each equivalent plane or direction. The series takes at each sign the one that lowers the energy most, as if the defect could turn, and does so for the form and the saddle separately, so it gives the easiest copy of this hop, which needn't be enough for long-range travel. The barrier's slopes hold only while a strain splits the lowest form's orientations by less than kT.", "notes": ["By the search, a change of spin on the way could lower the barrier.", "Another saddle on the path lay within 0.15 eV of this one, and could become the highest under strain.", "Another path's top lay within 0.15 eV of this saddle, and could come lower under strain.", "This charge needn't be the stable one at a given Fermi level.", "In r²SCAN the search for lower electronic states lowered the saddle by 0.42 eV, and the values are for that lower state."], "host_crystal": {"space_group": "P6_3mc", "a_b_c_Å": {"r²SCAN": [3.078, 3.078, 10.077], "HSE06": [3.073, 3.073, 10.056], "PBEsol": [3.078, 3.078, 10.075]}, "volume_per_atom_Å3": {"r²SCAN": 10.33, "HSE06": 10.28, "PBEsol": 10.33}, "bulk_modulus_GPa": {"r²SCAN": 227, "HSE06": 233, "PBEsol": 222}, "elastic_constants_in_r²SCAN_GPa": {"C11": 524, "C12": 108, "C13": 51, "C33": 573, "C44": 172, "C66": 208}, "band_gap_eV": {"r²SCAN": 2.61, "HSE06": 3.15, "PBEsol": 2.12}, "gap_under_pressure_meV_per_GPa": {"r²SCAN": 2.2, "HSE06": 2.4, "PBEsol": 1.1}}, "lowest_form": {"charge": 1, "net_spin_μB": 0, "structure_in_r²SCAN": {"point_group_within_0.1_Å": "1", "in_words": "One As has 3 C at 1.96 to 1.98 Å, and lies on a site of Si, which in the perfect crystal has 4 neighbours at a mean 1.89 Å. One C has 3 C at 1.52 to 1.53 Å, and lies 0.48 Å from a site of Si, which in the perfect crystal has 4 neighbours at a mean 1.89 Å. A site of C, which in the perfect crystal has 4 neighbours at a mean 1.89 Å, is empty, with 2 Si at 1.79 Å, 1 As at 1.83 Å and 1 C at 2.37 Å from its middle.", "nearest_atoms_Å": ["C 1.79 -0.46 0.32", "As -1.64 -0.20 0.15", "C 1.44 -1.78 -0.35", "C 1.49 -0.29 1.81", "C 2.77 0.50 -0.36", "Si -0.12 2.41 -0.06", "Si -0.12 0.86 -2.24", "C -1.72 -2.07 -0.45", "C -3.31 0.66 -0.47", "C -1.71 -0.27 2.12"]}, "Bader_charges_and_volumes_in_r²SCAN": "As +0.79 e and 15.2 Å³; C +0.01 e and 8.3 Å³; the perfect host's C -2.89 e and 16.4 Å³; the perfect host's Si +2.89 e and 4.2 Å³", "elastic_dipole_eV": {"r²SCAN": [2.2, -6.6, -21.2, -11.2, 1.4, -0.9], "HSE06": [1.1, -7.6, -22.4, -11.6, 1.5, -1.0], "PBEsol": [0.9, -7.3, -21.2, -10.0, 1.2, -0.5]}, "relaxation_volume_Å3": {"r²SCAN": -6.1, "HSE06": -6.7, "PBEsol": -6.7}, "relaxation_volume_with_the_Fermi_level_at_the_conduction_band_Å3": {"r²SCAN": -5.7, "HSE06": -6.3, "PBEsol": -6.5}}, "saddle": {"charge": 1, "net_spin_μB": 0, "structure_in_r²SCAN": {"point_group_within_0.1_Å": "m", "in_words": "One As has 4 C at 1.87 to 1.96 Å, and lies 0.21 Å from a site of Si, which in the perfect crystal has 4 neighbours at a mean 1.89 Å. One Si lies between the sites, with 1 C at 1.79 Å. A site of Si, which in the perfect crystal has 4 neighbours at a mean 1.89 Å, is empty, with 4 C at 1.89 to 2.08 Å from its middle. A site of Si, which in the perfect crystal has 4 neighbours at a mean 1.89 Å, is empty, with 4 C at 1.89 to 2.10 Å from its middle. The largest moments, in μB, are 0.52 on C, 0.51 on C, -0.49 on C and -0.18 on C.", "nearest_atoms_Å": ["Si 0.40 -0.23 0.24", "As -1.79 1.04 -0.10", "C 1.63 -0.95 -0.83", "C -3.31 1.91 -0.74", "C -1.57 -0.74 -0.67", "C -0.14 1.73 -0.67", "C 1.36 0.83 1.83", "C -0.04 -1.60 1.84", "C -1.68 0.97 1.86", "C -0.05 -3.69 -0.79", "C 3.19 1.89 -0.78"]}, "Bader_charges_and_volumes_in_r²SCAN": "As +1.38 e and 10.6 Å³; Si +2.55 e and 5.7 Å³", "elastic_dipole_eV": {"r²SCAN": [13.8, -0.3, 2.9, 1.8, -3.2, -12.2], "HSE06": [13.6, -0.2, 2.6, 2.2, -3.8, -11.9], "PBEsol": [12.3, -3.8, 3.0, 0.0, -1.6, -11.4]}, "relaxation_volume_Å3": {"r²SCAN": 3.8, "HSE06": 3.7, "PBEsol": 2.8}, "relaxation_volume_with_the_Fermi_level_at_the_conduction_band_Å3": {"r²SCAN": 4.2, "HSE06": 4.1, "PBEsol": 2.9}}, "hop": {"largest_moves_between_its_ends": "Si by (1.5, 2.7, 0.0) Å", "barrier_eV": {"r²SCAN": 5.65, "HSE06": 6.33, "PBEsol": 6.34}, "migration_dipole_eV": {"r²SCAN": [16.0, 1.9, 24.2, 1.8, -3.2, -12.2], "HSE06": [16.9, 3.1, 25.0, 2.2, -3.8, -11.9], "PBEsol": [15.5, -0.6, 24.2, 0.0, -1.6, -11.4]}, "migration_volume_Å3": {"r²SCAN": 9.9, "HSE06": 10.4, "PBEsol": 9.5}, "slopes_of_the_barrier": {"meV_per_%_of_biaxial_strain": {"(0 0 1)": {"r²SCAN": -136, "HSE06": -150, "PBEsol": -97}}, "meV_per_%_of_strain_under_uniaxial_stress": {"[1 0 0]": {"r²SCAN": -139, "HSE06": -143, "PBEsol": -136}, "[1 1 0]": {"r²SCAN": 115, "HSE06": 107, "PBEsol": 131}, "[0 1 0]": {"r²SCAN": -139, "HSE06": -143, "PBEsol": -109}}}, "classical_rates_with_an_assumed_prefactor_of_1e13_per_s": {"at_400_°C": {"log10_of_hops_per_s": {"r²SCAN": -29.3, "HSE06": -34.4, "PBEsol": -34.5}, "factor_at_1_GPa_of_pressure": {"r²SCAN": 0.34, "HSE06": 0.33, "PBEsol": 0.36}, "range_of_the_methods_in_decades": 5.2}, "at_1000_°C": {"log10_of_hops_per_s": {"r²SCAN": -9.4, "HSE06": -12.0, "PBEsol": -12.1}, "factor_at_1_GPa_of_pressure": {"r²SCAN": 0.57, "HSE06": 0.55, "PBEsol": 0.58}, "range_of_the_methods_in_decades": 2.7}}}, "agreement_of_the_methods": "Each of the defect's volumes and slopes has 3 methods. Of the 9 that aren't close to zero, they agree on every sign, and their range is a median 18% of the largest size.", "series_in_r²SCAN": {"hydrostatic_pressure": {"volume_change_%": [-1.5, 0.0, 1.5], "pressure_GPa": [3.51, 0.0, -3.3], "lowest_form": {"mean_distance_from_As_to_its_3_nearest_C_Å": [1.963, 1.973, 1.983]}, "saddle": {"mean_distance_from_As_to_its_4_nearest_C_Å": [1.892, 1.899, 1.907], "mean_distance_from_an_empty_site_of_Si_to_its_neighbours_less_any_that_has_left_its_site_Å": [1.961, 1.98, 1.998]}, "barrier_eV": [5.861, 5.649, 5.439]}, "biaxial_strain_on_(0 0 1)": {"strain_%": [-2.0, -1.0, 0.0, 1.0, 2.0], "stress_GPa": [-13.58, -6.51, 0.0, 5.98, 11.45], "volume_change_per_unit_strain": 1.82, "lowest_form": {"mean_distance_from_As_to_its_3_nearest_C_Å": [1.951, 1.963, 1.973, 1.984, 1.994]}, "saddle": {"mean_distance_from_As_to_its_4_nearest_C_Å": [1.887, 1.893, 1.899, 1.906, 1.912], "mean_distance_from_an_empty_site_of_Si_to_its_neighbours_less_any_that_has_left_its_site_Å": [1.931, 1.954, 1.98, 2.004, 2.029]}, "barrier_eV": [5.911, 5.786, 5.649, 5.516, 5.384]}, "uniaxial_stress_along_[1 0 0]_unless_another_is_named": {"strain_%": [-1.0, 0.0, 1.0], "stress_GPa": [-5.12, 0.0, 4.86], "volume_change_per_unit_strain": 0.73, "lowest_form": {"direction": ["[1 1 0]", null, "[1 0 0]"], "mean_distance_from_As_to_its_3_nearest_C_Å": [1.969, 1.973, 1.975]}, "saddle": {"direction": ["[1 1 0]", null, "[1 0 0]"], "mean_distance_from_As_to_its_4_nearest_C_Å": [1.897, 1.899, 1.902], "mean_distance_from_an_empty_site_of_Si_to_its_neighbours_less_any_that_has_left_its_site_Å": [1.968, 1.98, 1.989]}, "barrier_eV": [5.561, 5.649, 5.557]}}, "run_times": ["r²SCAN relaxation and search for lower states of the perfect supercell, in the DFT code (160 atoms): 68 s on 8 vCPUs (AMD EPYC).", "r²SCAN relaxation and search for lower states, in the DFT code (159 atoms): 406 s on 8 vCPUs (Intel Xeon).", "r²SCAN relaxations and searches for lower states under strain of the perfect supercell, in the DFT code, 4 runs (160 atoms): 89 to 167 s each on 8 vCPUs (AMD EPYC).", "r²SCAN relaxations and searches for lower states under strain, in the DFT code (159 atoms): 2,333 s on 8 vCPUs (Intel Xeon).", "r²SCAN saddle search and search for lower states, in the DFT code (159 atoms): 2,804 s on 8 vCPUs (AMD EPYC 9755).", "r²SCAN saddle searches and searches for lower states under strain, in the DFT code (159 atoms): 3,701 s on 8 vCPUs (Intel Xeon).", "HSE06 relaxation and search for lower states of the perfect supercell, in the DFT code (160 atoms): 23 s on one H100.", "HSE06 relaxation and search for lower states, in the DFT code (159 atoms): 1,033 s on 8 vCPUs (Intel Xeon).", "HSE06 saddle search and search for lower states, in the DFT code (159 atoms): 15,570 s on 8 vCPUs (Intel Xeon).", "PBEsol relaxation and search for lower states of the perfect supercell, in the DFT code (160 atoms): 33 s on 8 vCPUs (AMD EPYC).", "PBEsol relaxation and search for lower states, in the DFT code (159 atoms): 170 s on 8 vCPUs (Intel Xeon).", "PBEsol saddle search and search for lower states, in the DFT code (159 atoms): 1,163 s on 8 vCPUs (Intel Xeon)."]}